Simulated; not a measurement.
{"subject": "Diffusion of one Ag adatom on bare cubic TaN(100), distorted", "series": ["Adatoms on bare cubic TaN(100), distorted, in which the adatom changes", "Ag adatoms on bare faces of compounds and semiconductors, in which the substrate changes"], "substrate": "The cell has Ta₄₈N₄₈ and one adatom, in 12.41 × 12.41 Å at 90°, and is 20.4 Å high. The slab was cut from the bulk crystal, with 3 atomic layers. The lowest is held at the bulk's places. The best arrangements from annealing with the learned potential PET-MAD-S were at most 0.01 eV lower in DFT. Its lattice constants are r²SCAN+rVV10's. Real cubic TaN has vacancies. This perfect, thin slab distorts, which in r²SCAN+rVV10 lifts one top N in four and lowers the energy by about 0.17 eV for each top Ta. That pattern is this cell's, not a measured one, and another functional or an adsorbate can change it. The clean slab was relaxed in each semilocal method, also from one random shake, which found nothing lower by over 0.02 eV.", "method": {"rev-vdW-DF2": "Plane-wave PAW in the DFT code, with a cutoff of 510 eV (the middle of a smooth one), 3 × 3 k-points centred on Γ, Gaussian smearing of 0.15 eV extrapolated to zero, and a dipole correction. Sites and saddles were run without spin, unless a test of each found a lower magnetic state. Each site and saddle is converged to 0.03 eV/Å on DFT's own forces, and each saddle's DFT curvature along its path is negative or nearly zero, unless a doubt says otherwise. Forces had an SCF tolerance of 1e-6 eV an atom, which is looser than the default. Each energy had the default, and the program's search for lower electronic states. In a magnetic slab that search keeps the order of the slab's moments.", "r²SCAN+rVV10": "Converged in the same way in the same cell, with a cutoff of 510 eV. rev-vdW-DF2's points didn't give its barriers, so it had a search of its own, from those paths.", "RPBE": "Converged in the same way in the same cell, with a cutoff of 510 eV. rev-vdW-DF2's points didn't give its barriers, so it had a search of its own, from those paths.", "search": "The learned potential PET-MAD-S v1.6.0 and then PET-OMat-S v1.0.0, corrected to this case's 138 rev-vdW-DF2 points, proposed the structures. From 21 unlike places it found 6 sites and traced 4 paths between sites. Exchange with the surface's atoms isn't covered. Every energy here is DFT's, but which sites a saddle joins, and the stability of each point in other directions, rest on that corrected potential.", "left_out": "The energies have no zero-point or thermal part, and no spin–orbit coupling. The cell is neutral, and the surface has no defects but those named."}, "known_errors": ["Against 87 measured barriers on flat faces, mostly of metals, r²SCAN+rVV10's median error is 26% (0.08 eV), more often too high than too low, which misses our mark of 20%. Between cases that share an adatom or a substrate and differ by over 0.1 eV, it has the right order in 169 of 186 pairs, with a mean error of 47% of the mean difference. The measurements have errors too, and those of different laboratories sometimes differ severalfold. Only 9 of them aren't on metals (Ge(001), Si(001), TiO2(110), graphene), and there the median error is 31% (0.09 eV), or 26% in PBEsol.", "Against 26 measured adsorption energies of metal atoms, nearly all on metals, r²SCAN+rVV10's median error is 26% (0.53 eV; always guessing the measured median gives 15%), and it binds too strongly in 21. That misses our mark of 10%.", "A harder search from other starts, begun on another potential, was made for 19 random cases of this sort (4 slower ones, on the less symmetric faces above all, had not ended, and may do worse). It changed 1 of 18 barriers by over 0.03 eV (+0.12 eV), and 3 more had a value in only one of the searches. Rearranged structures are only met by chance, and it met one over 0.1 eV below the usual search's lowest in 4 of those cases. In one its lowest site was 0.1 eV (3%) lower.", "Thicker or wider slabs of this sort weren't tried with an adatom."], "meanings": "An adsorption energy is from the clean slab and the free atom, and is negative where the atom binds. A barrier for hopping is the highest saddle on the lowest route that was found from the adatom's lowest site to a copy of it, less that site's energy. A structure counts as rearranged, and not as a site, if an atom of the slab has left its place, or if the adatom lies over 2 Å below where it would touch the slab from above (by covalent radii).", "doubts": ["Some of these results are doubtful; see the notes after them."], "energies_eV": {"barrier for hopping, in the easiest direction": {"rev-vdW-DF2": 0.092, "r²SCAN+rVV10": 0.122, "RPBE": 0.043}, "barrier for hopping, in any other direction": {"rev-vdW-DF2": 0.202, "r²SCAN+rVV10": 0.255, "RPBE": 0.196}, "adsorption energy": {"rev-vdW-DF2": -1.881, "r²SCAN+rVV10": -2.02, "RPBE": -1.317}}, "agreement_between_methods": ["The barrier for hopping spans 0.079 eV among these 3 methods, or 92% of their mean size.", "The adsorption energy spans 0.703 eV among these 3 methods, or 40% of their mean size.", "They agree on the sign of each energy that more than one of them gives."], "rates_per_second": {"about": "At 25, 100, 250 and 400 °C, for crossing one copy of that saddle from the site that its barrier counts from, by transition-state theory with no tunnelling or recrossing. Every method takes rev-vdW-DF2's prefactors, which treat the adatom alone, on a held slab, as a quantum harmonic oscillator. The prefactors haven't been checked against measurements, and an error of 0.1 eV in a barrier changes a rate 49-fold at 25 °C and 5.6-fold at 400 °C.", "hopping, in the easiest direction": {"prefactor": "1.9e12, 1.9e12, 1.9e12, 1.9e12 (from vibrations of 1.2, 1.2 and 3.2 THz at the site, and 0.7 and 3.4 THz across the saddle)", "note": "The barrier is under 3 kT from 25 °C in RPBE, and from 100 °C in rev-vdW-DF2, and from 250 °C in r²SCAN+rVV10. The motion is then no longer by separate hops, and the rate is only a scale.", "rev-vdW-DF2": "5.4e10, 1.1e11, 2.5e11, 3.9e11", "r²SCAN+rVV10": "1.7e10, 4.3e10, 1.3e11, 2.3e11", "RPBE": "3.6e11, 5.0e11, 7.4e11, 9.2e11", "fastest_over_slowest": "22, 12, 5.8, 3.9"}, "hopping, in any other direction": {"prefactor": "1.4e12, 1.4e12, 1.4e12, 1.4e12 (from vibrations of 1.2, 1.2 and 3.2 THz at the site, and 1.0 and 3.2 THz across the saddle)", "rev-vdW-DF2": "5.3e8, 2.6e9, 1.5e10, 4.2e10", "r²SCAN+rVV10": "6.7e7, 4.9e8, 4.8e9, 1.7e10", "RPBE": "6.6e8, 3.1e9, 1.8e10, 4.7e10", "fastest_over_slowest": "9.9, 6.3, 3.7, 2.8"}}, "routes_in_rev-vdW-DF2": {"barrier for hopping, in the easiest direction": "On the corrected potential the route has 4 moves, of 2.3, 2.0, 2.0 and 2.3 Å, and advances by (0.0, 6.2) Å.", "barrier for hopping, in any other direction": "On the corrected potential the route has 8 moves, of 2.3, 2.2, 2.1, 2.2, 2.2, 2.3, 2.0 and 2.3 Å, and advances by (12.4, -6.2) Å."}, "sites_and_saddles_in_rev-vdW-DF2": {"lowest site": {"nearest_neighbours_A": "2 Ta at 2.90", "height_over_the_clean_slab's_outermost_atom_A": 2.11, "most_displaced_atom_of_the_slab": "N, by 0.19 Å", "adatom's_Bader_charge_e": -0.31, "adatom's_Hirshfeld_moment_muB": 0.0, "change_in_the_work_function_eV": 0.1, "atoms_around_the_adatom_A": "Ag 0.00 0.00 0.00; Ta 0.25 -1.43 -2.51; Ta 0.25 1.44 -2.51; N -1.45 0.00 -2.56; N 1.89 0.00 -2.29; N 1.69 -3.10 -2.23; N 1.69 3.10 -2.23; N -1.38 -3.10 -2.45; N -1.38 3.11 -2.45"}, "saddle of the hop in the easiest direction": {"energy_over_the_lowest_site_eV": 0.092, "nearest_neighbours_A": "1 Ta at 2.72", "height_over_the_clean_slab's_outermost_atom_A": 2.27, "most_displaced_atom_of_the_slab": "N, by 0.14 Å", "adatom's_Bader_charge_e": -0.32, "adatom's_Hirshfeld_moment_muB": 0.0, "change_in_the_work_function_eV": 0.13, "adatom's_rough_share_of_the_motion_along_the_path": 0.98, "atoms_around_the_adatom_A": "Ag 0.00 0.00 0.00; Ta 0.50 0.36 -2.65; N -1.15 -1.16 -2.69; N 2.08 -1.13 -2.40; N -1.12 2.00 -2.64; N 1.96 1.99 -2.41; Ta 0.52 -2.62 -2.75; Ta -2.74 0.49 -2.75"}, "saddle of the hop in another direction": {"energy_over_the_lowest_site_eV": 0.202, "nearest_neighbours_A": "1 Ta at 2.77", "height_over_the_clean_slab's_outermost_atom_A": 2.22, "most_displaced_atom_of_the_slab": "N, by 0.22 Å", "adatom's_Bader_charge_e": -0.3, "adatom's_Hirshfeld_moment_muB": 0.0, "change_in_the_work_function_eV": 0.12, "adatom's_rough_share_of_the_motion_along_the_path": 0.94, "atoms_around_the_adatom_A": "Ag 0.00 0.00 0.00; Ta 0.91 0.00 -2.61; N -0.62 1.56 -2.42; N -0.50 -1.68 -2.47; Ta -1.98 -0.08 -2.68; N 2.57 1.49 -2.58; N 2.56 -1.63 -2.58; Ta 0.95 2.99 -2.72"}, "other site 1": {"energy_over_the_lowest_site_eV": 0.014, "nearest_neighbours_A": "1 Ta at 2.91, 1 Ta at 2.92", "height_over_the_clean_slab's_outermost_atom_A": 2.02, "most_displaced_atom_of_the_slab": "N, by 0.11 Å", "adatom's_Bader_charge_e": -0.32, "adatom's_Hirshfeld_moment_muB": 0.0, "change_in_the_work_function_eV": 0.14, "atoms_around_the_adatom_A": "Ag 0.00 0.00 0.00; Ta 1.59 0.06 -2.44; Ta -1.61 -0.08 -2.43; N -0.03 1.61 -2.46; N 0.01 -1.62 -2.46; N 3.14 1.54 -2.05; N 3.06 -1.57 -2.16; N -3.07 1.55 -2.16; N -3.16 -1.56 -2.05"}, "other site 2": {"energy_over_the_lowest_site_eV": 0.016, "nearest_neighbours_A": "1 Ta at 2.91, 1 Ta at 2.92", "height_over_the_clean_slab's_outermost_atom_A": 2.02, "most_displaced_atom_of_the_slab": "N, by 0.13 Å", "adatom's_Bader_charge_e": -0.32, "adatom's_Hirshfeld_moment_muB": 0.0, "change_in_the_work_function_eV": 0.14, "atoms_around_the_adatom_A": "Ag 0.00 0.00 0.00; Ta 1.58 -0.04 -2.44; Ta -1.61 0.06 -2.44; N -0.02 -1.61 -2.46; N -0.01 1.63 -2.46; N 3.04 1.57 -2.12; N -3.07 -1.55 -2.12; N 3.13 -1.54 -2.09; N -3.16 1.56 -2.09"}}, "in_the_other_searches": {"r²SCAN+rVV10": {"lowest site": {"nearest_neighbours_A": "1 Ta at 2.86, 1 Ta at 2.89", "size_of_the_adatom's_moment_muB": 0.02}, "saddle of the easiest hop": {"nearest_neighbours_A": "1 Ta at 2.70", "size_of_the_adatom's_moment_muB": 0.01}}, "RPBE": {"lowest site": {"nearest_neighbours_A": "2 Ta at 2.98", "size_of_the_adatom's_moment_muB": 0.01}, "saddle of the easiest hop": {"nearest_neighbours_A": "1 Ta at 2.83", "size_of_the_adatom's_moment_muB": 0.0}}}, "clean_surface": {"work_function_eV": {"rev-vdW-DF2": 3.69, "r²SCAN+rVV10": 3.33, "RPBE": 3.24}, "top_layer's_d_band_centre_from_the_Fermi_level_eV": {"rev-vdW-DF2": {"Ta": 0.46}}, "largest_Hirshfeld_moment_of_an_atom_muB": {"rev-vdW-DF2": 0.0, "r²SCAN+rVV10": 0.34, "RPBE": 0.0}}, "free_atom": {"moment_muB": {"rev-vdW-DF2": 1.0, "r²SCAN+rVV10": 1.0, "RPBE": 1.0}}, "notes_on_the_results": {"doubts": ["The search in r²SCAN+rVV10 and RPBE ended with a site or path that DFT hadn't converged and that might change a barrier.", "In r²SCAN+rVV10 the routes are those of an earlier round of the search. The last round's corrected potential lost one of them, or put its site or top at a point that DFT hadn't converged, within 0.1 eV.", "The clean slab is magnetic in r²SCAN+rVV10 (up to 0.34 μB on an atom), but not in rev-vdW-DF2 and RPBE. That magnetism may be an error of the functional, which its values then carry."]}, "run_times": ["r²SCAN+rVV10 relaxation of a clean slab (96 atoms): 7,028 s on 16 vCPUs (AMD EPYC).", "rev-vdW-DF2 relaxation of a clean slab, 2 runs (96 atoms): 578 to 790 s each on 16 vCPUs (AMD EPYC).", "search for sites and paths on the learned potential PET-MAD-S v1.6.0 (97 atoms): 825 s on 8 vCPUs (AMD EPYC).", "rev-vdW-DF2 single points that steer the search in the DFT code, 12 runs (97 atoms): 116 to 1,094 s each on 16 vCPUs (AMD EPYC, Intel Xeon, Intel Xeon 6975P-C).", "search for sites and paths on the learned potential PET-OMat-S v1.0.0, corrected to the DFT points so far, 9 runs (97 atoms): 426 to 1,269 s each on 16 vCPUs (AMD EPYC, Intel Xeon).", "search for sites and paths on the learned potential PET-OMat-S v1.0.0, corrected to the DFT points so far, 26 runs (97 atoms): 169 to 1,628 s each on 8 vCPUs (AMD EPYC, Intel Xeon).", "rev-vdW-DF2 points that settle a minimum, and its search for lower states, in the DFT code, 5 runs (97 atoms): 1,372 to 2,421 s each on 16 vCPUs (Intel Xeon, Intel Xeon 6975P-C).", "rev-vdW-DF2 points that settle a saddle, and its search for lower states, in the DFT code, 9 runs (97 atoms): 572 to 6,304 s each on 16 vCPUs (AMD EPYC, Intel Xeon, Intel Xeon 6975P-C).", "rev-vdW-DF2 single point of a clean slab, with the search for lower states, in the DFT code (96 atoms): 542 s on 16 vCPUs (AMD EPYC).", "rev-vdW-DF2 states of a free atom in the DFT code (1 atoms): 23 s on 8 vCPUs (AMD EPYC).", "rev-vdW-DF2 single points for the adatom's vibrations in the DFT code, 3 runs (97 atoms): 354 to 772 s each on 16 vCPUs (AMD EPYC, Intel Xeon).", "r²SCAN+rVV10 single point of a clean slab, with the search for lower states, in the DFT code (96 atoms): 89 s on one H100.", "r²SCAN+rVV10 states of a free atom in the DFT code (1 atoms): 31 s on 8 vCPUs (AMD EPYC).", "r²SCAN+rVV10 points that settle a saddle, and its search for lower states, in the DFT code, 4 runs (97 atoms): 516 to 4,247 s each on 32 vCPUs (AMD EPYC).", "r²SCAN+rVV10 points that settle a minimum, and its search for lower states, in the DFT code, 3 runs (97 atoms): 2,332 to 8,966 s each on 32 vCPUs (AMD EPYC, Intel Xeon).", "r²SCAN+rVV10 single points that steer the search in the DFT code, 5 runs (97 atoms): 1,830 to 2,414 s each on 16 vCPUs (AMD EPYC 9755).", "r²SCAN+rVV10 points that settle a saddle, and its search for lower states, in the DFT code, 2 runs (97 atoms): 1,637 to 5,457 s each on 16 vCPUs (AMD EPYC, Intel Xeon).", "r²SCAN+rVV10 points that settle a saddle, and its search for lower states, in the DFT code, 12 runs (97 atoms): 70 to 804 s each on one H100.", "r²SCAN+rVV10 single points that steer the search in the DFT code, 11 runs (97 atoms): 23 to 47 s each on one H100.", "r²SCAN+rVV10 points that settle a minimum, and its search for lower states, in the DFT code, 4 runs (97 atoms): 137 to 198 s each on one H100.", "RPBE relaxation of a clean slab, 2 runs (96 atoms): 728 to 980 s each on 16 vCPUs (AMD EPYC).", "RPBE single point of a clean slab, with the search for lower states, in the DFT code (96 atoms): 894 s on 16 vCPUs (AMD EPYC).", "RPBE states of a free atom in the DFT code (1 atoms): 11 s on 8 vCPUs (AMD EPYC).", "RPBE points that settle a saddle, and its search for lower states, in the DFT code, 17 runs (97 atoms): 383 to 10,626 s each on 16 vCPUs (AMD EPYC, AMD EPYC 9755, Intel Xeon, Intel Xeon 6975P-C).", "RPBE points that settle a minimum, and its search for lower states, in the DFT code, 8 runs (97 atoms): 1,939 to 4,665 s each on 16 vCPUs (AMD EPYC, AMD EPYC 9755, Intel Xeon, Intel Xeon 6975P-C).", "RPBE single points that steer the search in the DFT code, 8 runs (97 atoms): 67 to 773 s each on 16 vCPUs (AMD EPYC, AMD EPYC 9755, Intel Xeon 6975P-C).", "RPBE points that settle a minimum, and its search for lower states, in the DFT code, 4 runs (97 atoms): 100 to 168 s each on one H100.", "RPBE single points that steer the search in the DFT code, 2 runs (97 atoms): 12 to 16 s each on one H100.", "RPBE points that settle a saddle, and its search for lower states, in the DFT code (97 atoms): 132 s on one H100.", "rev-vdW-DF2 single points that steer the search in the DFT code (97 atoms): 12 s on one H100."]}